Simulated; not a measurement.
{"formula": "TlCrH2Cl8", "space_group": "P-1", "property": "refractive index and optical absorption", "method": {"name": "r²SCAN+U+rVV10 by independent particles, moved to HSE06's gap, without excitons, local fields, phonons or spin–orbit coupling", "program": "dft", "known_error": "We have no test on magnets, and in our tests on 54 other crystals with direct gaps over 1.2 eV, it missed the refractive index measured below the gap by 3% on average."}, "notes": ["In a magnet one shift for all transitions is crude, and those within an ion's own shell, which colour many such crystals, are missing. Local fields would lower the index and the absorption most for light polarised perpendicular to its chains. If p, d or f levels of Tl form a band edge, spin–orbit coupling mixes them, which can brighten a weak or forbidden transition, though not one that parity forbids, and can shrink the spread between polarisations.", "The onsets share the error of HSE06's gap. In our tests on 44 magnetic insulators of 3d metals, HSE06 missed the measured gap, mostly an edge of absorption, by 0.7 eV on average, and was usually too wide.", "The remaining notes are on the crystal's structure and ground state.", "In our tests on five chlorides and bromides, the gap in r²SCAN with a U was up to 1.5 eV too narrow.", "r²SCAN+U+rVV10 can choose the wrong magnetic order, or give one to a crystal that really has none."], "structure": {"cell": {"a": 5.939, "b": 6.25, "c": 7.281, "alpha": 89.74, "beta": 89.97, "gamma": 91.8}, "sites": [["Tl", "1a", 0, 0, 0], ["Cr", "1b", 0, 0, 0.5], ["H", "2i", 0.2587, 0.3184, 0.7281], ["Cl", "2i", 0.2073, 0.8201, 0.7235], ["Cl", "2i", 0.2384, 0.8595, 0.277], ["Cl", "2i", 0.2467, 0.3075, 0.529], ["Cl", "2i", 0.2688, 0.3241, 0.9626]], "relaxed_in": "r²SCAN+U+rVV10 (U = 1 eV on Cr)", "starting_structure": "a calculated one from the Alexandria database"}, "values": {"refractive_index_at_long_wavelengths": 1.94, "electronic_permittivity": 3.76, "refractive_index_at_589_nm": 2.01, "refractive_index_at_589_nm_by_polarisation": {"at 37° from a": 1.91, "at 39° from b": 1.98, "at 3° from c": 2.14}, "birefringence_at_long_wavelengths": 0.211, "birefringence_at_589_nm": 0.235, "abbe_number": 16, "onset_of_direct_absorption_at_1_per_μm_eV": 3.49, "onset_above_band_gap_eV": 0.21, "onset_of_direct_absorption_at_10_per_μm_eV": 3.88, "direct_absorption_at_589_nm_per_μm": 0, "efficiency_of_an_ideal_solar_cell_0.5_μm_thick_by_direct_absorption_percent": 1.4}, "ground_state": {"method": "r²SCAN+U+rVV10", "program": "dft", "energy_above_hull_meV_per_atom": 39, "magnetic_order": "antiferromagnetic"}, "notes_on_the_results": {"notes": ["Every transition is moved up by 0.82 eV, which makes the least direct gap 3.28 eV, as in HSE06. That is also its band gap.", "The transition across r²SCAN+U+rVV10's least direct gap is forbidden or nearly so: its Kane energy 2|p|²/m is under 0.01 eV. The first transition at that point whose mean Kane energy is 1 eV or more lies 1.49 eV higher.", "Some polarisation reaches 1 per μm at 3.41 eV, and at 3.62 eV all of them do, a spread of 0.21 eV. The first polarisation lies at 34° from b and the last at 15° from c, 89° apart.", "Up to 10 eV, the mean ε₂, smoothed by 0.1 eV, has peaks of 2.5 at 4.2 eV, 4.0 at 5.7 eV, 3.9 at 8.5 eV and 4.6 at 9.4 eV."]}, "run_times": {"this_property": ["HSE06 single point with band energies (24 atoms, 18 k-points, bands at 10 k-points, spin-polarised): 61 s on 32 vCPUs (Intel Xeon).", "r²SCAN+U+rVV10 single point with independent-particle optics (24 atoms, 72 k-points, 196 bands, k·p interpolation between the k-points, spin-polarised): 75 s on 16 vCPUs (AMD EPYC).", "r²SCAN+U+rVV10 single point with independent-particle optics (24 atoms, 72 k-points, 1 k-point for the optics, 50 empty bands, spin-polarised): 60 s on 16 vCPUs (Intel Xeon).", "Together these used 69 vCPU-minutes."]}}